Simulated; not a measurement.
{"formula": "AgInTeSe", "space_group": "Cc", "property": "phonon spectrum", "method": {"name": "harmonic phonons by finite displacements in r²SCAN+rVV10", "program": "The DFT code for the forces and phonopy 4.13 for the dynamical matrices, with our own scripts for the force constants, their interpolation and the sums", "known_error": "In our tests of r²SCAN on insulators without moments, the highest optical frequency at Γ, without any longitudinal shift, was typically 1.3% from the measured one (91 crystals) and the entropy at 298 K 1.2% (62), with nine in ten within about 6 and 4%, but one soft polar mode was 30% too low. Those tests had phonopy's usual interpolation, and not this one, which hasn't been tested against measurement. It's least sure for the softest sound waves, which it can make too stiff or too soft, and so for the displacements, above all in layers, chains or molecules."}, "notes": ["The force constants are from frozen waves at 6 distinct wavevectors, on a superlattice that is at least 12 Å across.", "The LO–TO splitting is from Born charges and ε∞ found by perturbation theory with r²SCAN.", "The optical frequencies at Γ are without the shift of the longitudinal modes.", "The sums over the modes are given whether or not the crystal survives to each temperature, and leave out anharmonicity and thermal expansion.", "An instability between the calculated wavevectors could be missed, as could a weak one to a uniform strain.", "The Debye temperature is that of a Debye spectrum with the same mean frequency, and can lie far from the usual one, which rests on the sound waves.", "Wavevectors q are in the reciprocal axes of the conventional cell. After ≡ comes the shortest equivalent one.", "The values leave out spin–orbit coupling.", "The remaining notes are on the crystal's structure and ground state.", "r²SCAN+rVV10 puts Cu's and Ag's filled d levels too high, so such a compound's gap is typically 0.6 to 1.1 eV too narrow, and can close.", "With spin–orbit coupling a gap in r²SCAN+rVV10 is usually too narrow, so it needn't be nearer the real one than the gap without."], "values": {"has_imaginary_modes": false, "highest_frequency_cm-1": 219, "optical_frequencies_at_gamma_cm-1": [24, 24, 43, 51, 55, 56, 105, 107, 125, 128, 129, 141, 149, 154, 154, 170, 171, 186, 194, 200, 204], "highest_longitudinal_frequency_at_gamma_cm-1": 219, "frequencies_at_zone_boundary_cm-1": {"q = (0, 0, 1/2)": [22, 22, 36, 36, 38, 38, 40, 40, 82, 82, 111, 111, 131, 131, 151, 151, 156, 156, 173, 173, 192, 192, 209, 209], "q = (1, 0, 0) ≡ (0, 1, 0)": [24, 24, 28, 30, 33, 34, 51, 51, 93, 95, 103, 108, 128, 130, 148, 149, 156, 160, 169, 173, 186, 200, 202, 204], "q = (1, 0, 1/2)": [24, 24, 29, 29, 34, 34, 51, 51, 94, 94, 106, 106, 130, 130, 148, 148, 158, 158, 172, 172, 191, 191, 205, 205], "q = (1/2, 1/2, 1/2)": [25, 29, 32, 39, 43, 47, 51, 55, 83, 86, 103, 110, 126, 130, 145, 152, 154, 158, 168, 171, 193, 197, 206, 209], "q = (1/2, 1/2, 0)": [27, 29, 32, 37, 43, 46, 54, 56, 82, 84, 102, 110, 127, 133, 145, 148, 156, 158, 170, 173, 192, 201, 203, 205]}, "dispersion_cm-1": {"(ζ, 0, 0)": {"ζ = 0": [0, 0, 0, 24, 24, 43, 51, 55, 56, 105, 108, 125, 128, 129, 141, 149, 154, 162, 170, 178, 194, 194, 200, 204], "ζ = 1/4*": [15, 15, 25, 28, 38, 43, 49, 54, 55, 103, 107, 119, 128, 131, 144, 151, 152, 160, 171, 177, 194, 196, 201, 204], "ζ = 1/2*": [23, 24, 29, 32, 38, 46, 51, 53, 73, 99, 104, 110, 128, 132, 147, 149, 157, 157, 171, 174, 193, 198, 201, 204], "ζ = 3/4*": [25, 25, 31, 33, 36, 38, 49, 50, 93, 95, 100, 108, 128, 131, 146, 151, 156, 159, 170, 173, 189, 200, 202, 204], "ζ = 1": [24, 24, 28, 30, 33, 34, 51, 51, 93, 95, 103, 108, 128, 130, 148, 149, 156, 160, 169, 173, 186, 200, 202, 204]}, "(0, ζ, 0)": {"ζ = 0": [0, 0, 0, 24, 24, 43, 51, 55, 56, 106, 107, 125, 128, 130, 141, 150, 154, 157, 171, 173, 186, 200, 204, 208], "ζ = 1/4*": [12, 17, 24, 27, 30, 42, 51, 55, 55, 104, 105, 123, 128, 130, 142, 151, 154, 157, 170, 172, 187, 200, 204, 208], "ζ = 1/2*": [21, 26, 28, 30, 40, 48, 52, 54, 59, 100, 103, 118, 129, 130, 143, 153, 153, 158, 169, 172, 188, 200, 204, 206], "ζ = 3/4*": [26, 27, 28, 31, 38, 40, 50, 53, 79, 99, 102, 112, 128, 130, 146, 151, 156, 159, 169, 172, 187, 201, 203, 204], "ζ = 1": [24, 24, 28, 30, 33, 34, 51, 51, 93, 95, 103, 108, 128, 130, 148, 149, 156, 160, 169, 173, 186, 200, 202, 204]}, "(0, 0, ζ)": {"ζ = 0": [0, 0, 0, 24, 24, 43, 51, 55, 56, 105, 107, 125, 129, 131, 141, 149, 154, 160, 170, 174, 186, 194, 200, 215], "ζ = 1/8*": [10, 10, 21, 24, 25, 42, 50, 53, 54, 105, 108, 122, 130, 131, 142, 150, 154, 160, 171, 174, 187, 194, 201, 215], "ζ = 1/4*": [19, 19, 25, 26, 38, 44, 46, 50, 50, 105, 109, 115, 130, 131, 145, 151, 155, 160, 171, 174, 189, 193, 203, 213], "ζ = 3/8*": [22, 22, 30, 31, 37, 42, 44, 44, 64, 97, 111, 111, 131, 131, 148, 152, 154, 158, 172, 173, 191, 193, 206, 211], "ζ = 1/2": [22, 22, 36, 36, 38, 38, 40, 40, 82, 82, 111, 111, 131, 131, 151, 151, 156, 156, 173, 173, 192, 192, 209, 209]}}, "density_of_states": {"bin_width_cm-1": 20, "percent_of_modes": [1, 19, 14, 2, 6, 9, 9, 17, 8, 8, 9]}, "mean_frequency_cm-1": 112, "mean_frequency_by_element_cm-1": {"Ag": 76, "In": 118, "Te": 109, "Se": 146}, "debye_temperature_of_the_mean_frequency_K": 215, "widest_gap_cm-1": 8, "branch_groups": [{"branches": 14, "range_cm-1": [0, 133], "kinetic_energy_percent": {"Ag": 38, "Te": 27, "In": 23, "Se": 12}}, {"branches": 6, "range_cm-1": [141, 179], "kinetic_energy_percent": {"Te": 35, "Se": 33, "In": 21, "Ag": 11}}, {"branches": 4, "range_cm-1": [186, 219], "kinetic_energy_percent": {"Se": 59, "In": 37}}], "zero_point_energy_meV_per_atom": 20.9, "vibrational_free_energy_meV_per_atom": {"50 K": 19, "100 K": 10, "200 K": -20, "298 K": -63, "600 K": -237, "1000 K": -527}, "vibrational_entropy_J_per_K_mol_atoms": {"50 K": 10.4, "100 K": 21.5, "200 K": 36.5, "298 K": 46.0, "600 K": 63.2, "1000 K": 75.9}, "isochoric_heat_capacity_J_per_K_mol_atoms": {"50 K": 12.4, "100 K": 19.5, "200 K": 23.3, "298 K": 24.2, "600 K": 24.7, "1000 K": 24.9}, "isochoric_specific_heat_at_298_K_J_per_g_K": 0.225, "mean_on_site_force_constant_N_per_m": {"Ag": 50, "In": 124, "Te": 112, "Se": 116}, "rms_displacement_along_one_axis_at_298_K_Å": {"Ag": 0.196, "In": 0.137, "Te": 0.142, "Se": 0.14}, "rms_displacement_along_one_axis_at_0_K_Å": {"Ag": 0.056, "In": 0.045, "Te": 0.044, "Se": 0.047}, "rms_displacement_by_axis_at_298_K_Å": {"Ag": {"a": 0.197, "b": 0.197, "c": 0.192}, "In": {"a": 0.14, "b": 0.14, "c": 0.133}, "Te": {"a": 0.137, "b": 0.137, "c": 0.156}, "Se": {"a": 0.139, "b": 0.14, "c": 0.129}}}, "structure": {"cell": {"a": 8.888, "b": 8.899, "c": 7.527, "beta": 125.23}, "sites": [["Ag", "4a", 0, 0.1396, 0], ["In", "4a", 0.0198, 0.383, 0.4984], ["Te", "4a", 0.135, 0.1214, 0.7482], ["Se", "4a", 0.1362, 0.3796, 0.2495]], "relaxed_in": "r²SCAN+rVV10", "starting_structure": "a calculated one from the Open Quantum Materials Database"}, "ground_state": {"method": "r²SCAN+rVV10", "program": "dft", "energy_above_hull_meV_per_atom": 7, "magnetic_order": "none"}, "notes_on_the_results": {"notes": ["For the interpolation, each force constant, apart from the dipoles' part, which is summed by Ewald's method, is shared among its pair's periodic images, with weights that fall as the seventh power of their distance, and the shares are then adjusted to meet Born and Huang's conditions of rotational invariance and zero stress. That leaves the modes at the superlattice's own wavevectors as they were calculated.", "The zone's boundary is listed only where a wave doubles the cell. The softest mode there has 64% of its kinetic energy on Ag, 25% on Te and 11% on Se. Ag moves furthest.", "The dispersion's lines are in the reciprocal axes of the conventional cell, and run from Γ up to the wave that doubles the primitive cell. A point with * is interpolated, which is least sure for the lowest branches, and can make a real mode imaginary, or an imaginary one real. At ζ = 0 the longitudinal modes have their shift for that direction."]}, "run_times": {"this_property": ["r²SCAN+rVV10 single point, 111 runs: from 16 s (8 atoms, 256 k-points) to 70 s (16 atoms, 128 k-points) on 16 vCPUs, summing to 76 min.", "r²SCAN DFPT permittivity and Born charges with their ground state (8 atoms, 180 k-points, further k-points of its own for the field's response): 4.6 min on 16 vCPUs (AMD EPYC).", "phonopy, phonon spectrum and thermal properties from given force constants (8 atoms): 2 s on 4 vCPUs (AMD EPYC).", "phonopy, phonon spectrum and thermal properties from given force constants (8 atoms): 5 s on 1 vCPU (Intel Xeon).", "phonopy, phonon density of states from given force constants (8 atoms): 2 s on 1 vCPU (Intel Xeon).", "phonopy, phonon dispersion from given force constants (8 atoms): 1 s on 1 vCPU (Intel Xeon).", "Together these used 22 vCPU-hours."]}}